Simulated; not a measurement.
{"formula": "Na2SrMnV2O8", "space_group": "P2_1/c", "property": "relaxed structure and formation energy", "method": {"name": "r²SCAN+U (U = 1.7 eV on Mn and 1 eV on V)", "program": "dft", "known_error": "On oxides and halides with a U in our tests, it missed measured formation enthalpies by 0.03 eV per atom and volumes by 1% on average. Its competing phases and elements may have used any of our builds. Put on one zero, their energies agreed within 0.13 meV per atom in nine of ten, but about one magnetic run in fifty ended in another state."}, "notes": ["A learned potential took the relaxation's first steps, and DFT finished it. No distortion of lower symmetry was looked for, except any that an order of spins or orbitals brings, so the crystal may be unstable against one.", "The hull is built from a list of measured and predicted phases of these elements, in the same method. Most of those were relaxed by a learned potential and then loosely by DFT, which in a few left the potential's cell as it was.", "The energies of the metals with a U, and of O₂, F₂ and Cl₂, each have a shift that is fitted to measured formation enthalpies.", "A label such as Na1 counts that element's sites, in the structure's order.", "The formation energy is relative to bcc Na, fcc Sr (ferromagnetic in r²SCAN, unlike the real metal; the moments lower that metal by about 8 meV per Sr atom), Mn's fitted energy, V's fitted energy and O₂'s fitted energy.", "Our list of phases has no other structure of this formula, so none was compared.", "In our tests on oxides of divalent Mn or Ni, the gap in r²SCAN with a U was mostly too narrow, by up to 1.8 eV.", "r²SCAN+U can choose the wrong magnetic order, or give one to a crystal that really has none."], "caution": "Some of these results are doubtful; see the notes after them.", "structure": {"cell": {"a": 13.763, "b": 5.542, "c": 9.631, "beta": 90.06}, "sites": [["Na", "4e", 0.084, 0.0308, 0.3182], ["Na", "4e", 0.415, 0.5282, 0.1489], ["Sr", "4e", 0.2493, 0.567, 0.4582], ["Mn", "2a", 0, 0, 0], ["Mn", "2b", 0.5, 0, 0], ["V", "4e", 0.1363, 0.0215, 0.6467], ["V", "4e", 0.3632, 0.0387, 0.3159], ["O", "4e", 0.0733, 0.0155, 0.8011], ["O", "4e", 0.0852, 0.6853, 0.0352], ["O", "4e", 0.1244, 0.1888, 0.0823], ["O", "4e", 0.246, 0.0223, 0.3639], ["O", "4e", 0.2515, 0.5604, 0.1831], ["O", "4e", 0.3801, 0.0009, 0.1395], ["O", "4e", 0.4091, 0.1849, 0.8626], ["O", "4e", 0.4263, 0.6784, 0.9074]], "relaxed_in": "r²SCAN+U (U = 1.7 eV on Mn and 1 eV on V)", "before_relaxation": {"source": "a measured one from the Crystallography Open Database", "space_group": "P2_1/c", "cell": {"a": 13.823, "b": 5.567, "c": 9.669, "beta": 90.09}, "sites": [["Na", "4e", 0.084, 0.0215, 0.3191], ["Na", "4e", 0.4149, 0.5173, 0.1502], ["Sr", "4e", 0.2496, 0.5589, 0.4618], ["Mn", "2a", 0, 0, 0], ["Mn", "2b", 0.5, 0, 0], ["V", "4e", 0.1368, 0.0196, 0.6491], ["V", "4e", 0.3626, 0.0329, 0.3173], ["O", "4e", 0.0757, 0.0111, 0.8035], ["O", "4e", 0.0868, 0.6894, 0.0398], ["O", "4e", 0.1236, 0.1947, 0.0825], ["O", "4e", 0.2463, 0.0169, 0.3616], ["O", "4e", 0.252, 0.5553, 0.1831], ["O", "4e", 0.3807, 0.0035, 0.1419], ["O", "4e", 0.4081, 0.195, 0.8684], ["O", "4e", 0.4234, 0.6869, 0.9064]]}}, "values": {"formation_energy_eV_per_atom": -2.566, "energy_above_hull_meV_per_atom": 0, "band_gap_eV": 2.37, "gap_is_direct": false, "least_direct_gap_eV": 2.39, "density_g_per_cm3": 3.78, "volume_Å3_per_atom": 13.12, "magnetic_order": "ferromagnetic", "kind_of_order_is_decided_in_this_method": false, "net_moment_μB_per_formula_unit": 5.0, "dimensions_of_bonding": 3, "is_polar": false, "nearest_neighbours_Å": {"V–O": 1.68, "Mn–O": 2.09, "Na–O": 2.27, "Sr–O": 2.53}, "neighbours": {"Na1": "8 O (5 at 2.27 to 2.52 and 3 at 2.86 to 3.04 Å) [1 more O at 3.33 Å]", "Na2": "8 O at 2.28 to 2.98 Å [1 more O at 3.35 Å]", "Sr": "10 O at 2.53 to 3.15 Å", "Mn1 and Mn2": "6 O at 2.09 to 2.24 Å [MnO₆ octahedron, angles 82 to 98°]", "V1 and V2": "4 O at 1.68 to 1.73 Å [VO₄ tetrahedron, angles 106 to 114°]", "O1 and O8": "1 V at 1.72 to 1.73 Å, 1 Mn at 2.17 to 2.24 Å, 3 Na (2 at 2.46 to 2.53 and 1 at 2.98 to 3.04 Å) and 1 Sr at 2.86 to 2.89 Å", "O2, O3 and O7": "1 V at 1.72 to 1.73 Å, 1 Mn at 2.09 to 2.16 Å (V–O–Mn 131 to 150°), 2 Na (1 at 2.38 to 2.50 and 1 at 2.86 to 3.03 Å) and 1 Sr at 2.53 to 2.76 Å", "O4 and O5": "1 V at 1.68 Å, 1 Na at 2.27 to 2.28 Å and 2 Sr (1 at 2.65 to 2.68 and 1 at 2.99 to 3.15 Å)", "O6": "1 V at 1.73 Å, 1 Mn at 2.13 Å (V–O–Mn 137°), 1 Sr at 2.53 Å and 2 Na at 2.66 and 2.96 Å"}, "shortest_distances_of_other_pairs_Å": {"Na–V": 3.07, "Na–Mn": 3.2, "Sr–V": 3.34, "Sr–Mn": 3.48, "Mn–V": 3.54, "Na–Sr": 3.69, "Na–Na": 3.72}, "lowest_mixture_of_other_formulas": [{"formula": "NaMnVO4", "space_group": "Pnma", "share_of_atoms": 0.5, "formation_energy_eV_per_atom": -2.327}, {"formula": "NaSrVO4", "space_group": "P2_1/c", "share_of_atoms": 0.5, "formation_energy_eV_per_atom": -2.775, "structure_is_from": "OQMD"}], "energy_above_that_mixture_meV_per_atom": -14}, "measured": ["Measured at an unlisted temperature: a = 13.823 Å, b = 5.567 Å, c = 9.669 Å and β = 90.09° (Sanjeewa et al., Journal of Solid State Chemistry, 2015; COD 1561569). The relaxed volume is 1.3% smaller. In the measured cell, the relaxed fractional coordinates put every atom within 0.09 Å of its measured place.", "Measured: volume 13.29 Å³/atom (293 K, diffraction)."], "notes_on_the_results": {"notes": ["The lowest orders that were compared lie within 1 meV per magnetic atom of each other, so in this method the crystal would order only below about 10 K, if at all, unless other pairs of spins couple more strongly.", "Through its 8 O, each Na shares faces with 2 Sr and 1 Mn, edges with 3 Na, 2 Mn and 3 V, and corners with 4 Na, 3 Sr and 2 V. Through its 10 O, Sr shares faces with 4 Na and 2 Mn, edges with 4 V, and corners with 6 Na, 4 Sr and 2 V. Through its 6 O, each Mn shares faces with 2 Na and 2 Sr, edges with 4 Na, and corners with 6 V. Through its 4 O, each V shares edges with 3 Na and 2 Sr, and corners with 2 Na, 1 Sr and 3 Mn.", "The relaxed crystal is itself among the listed phases, one from the Materials Project, and the Materials Project or the COD lists a sample in its space group.", "The magnetic order is undecided, since the lowest states are too close to rank with confidence.", "Occupations of the d shells' natural orbitals, out of 1 for each spin, with U = 1.7 eV on Mn and 1 eV on V: Mn1, majority 0.99 × 3, 0.97 × 2 and minority 0.10, 0.09, 0.03 × 3; Mn2, majority 0.99 × 3, 0.97, 0.96 and minority 0.11, 0.08, 0.04, 0.03 × 2; V1, majority 0.37 × 2, 0.36, 0.31, 0.30 and minority 0.35, 0.34, 0.33, 0.29, 0.28; V2, majority 0.37 × 2, 0.36, 0.31, 0.30 and minority 0.35, 0.34, 0.33, 0.29, 0.28.", "The band gap runs from the top of the valence bands at Γ in the majority spin to the bottom of the conduction bands at the zone-boundary point k = (0.5, 0.5, −0.5) in the other. The least direct gap within one spin lies at the zone-boundary point k = (0.5, 0, 0). Here k is in the reciprocal axes of the conventional cell."]}, "run_times": {"relaxation_and_ground_state": ["The learned potential PET-OMat, first guess at the structure, which DFT may not use (56 atoms): 11 s on 4 vCPUs (AMD EPYC).", "r²SCAN+U single point (56 atoms, 16 k-points, spin-polarised): 64 s on 4 vCPUs (Intel Xeon 6975P-C).", "r²SCAN+U single point, 21 runs (spin-polarised): from 15 s (56 atoms, 16 k-points, light settings) to 2.3 min (112 atoms, 30 k-points) on 16 vCPUs, summing to 16 min.", "r²SCAN+U relaxation (56 atoms, 16 k-points, spin-polarised, 6 steps): 42 s on 16 vCPUs (AMD EPYC).", "r²SCAN+U single point with band energies, 2 runs (56 atoms, 60 k-points, spin-polarised): 69 s (bands at 21 k-points) and 95 s (bands at 45 k-points) on 16 vCPUs (AMD EPYC).", "Together these used 5.2 vCPU-hours."]}}